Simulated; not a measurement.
{"formula": "Zr2MnIr2CuAl2", "space_group": "P-4m2", "property": "magnetic ground state among collinear orders", "method": {"name": "r²SCAN", "program": "dft", "known_error": "On metals of V to Ni other than oxides and halides in our tests, it told rightly whether a magnet has a net moment or is an antiferromagnet in 82 of 96, made strong magnets' net moments 14% too large on average, and gave moments to 13 of 22 that have no magnetic order. Its competing phases and elements may have used any of our builds. Put on one zero, their energies agreed within 0.13 meV per atom in nine of ten, but about one magnetic run in fifty ended in another state."}, "notes": ["The moments are spins alone, and a site's is that within a sphere whose radius is about 0.4 of its atom's shortest bond.", "A label such as Ir2 counts that element's sites, in the structure's order.", "The values with spin–orbit coupling rest on a further run, with no atom moved and the spins started along c. All the others leave it out.", "Plain r²SCAN's moments in the antiferromagnetic metals that we tested were about right where the measured ones are large, but 1 to 2 μB too high where those are about 2 μB or less. Plain r²SCAN also gives moments, small or large, to many metals that have no magnetic order."], "caution": "Some of these results are doubtful; see the notes after them.", "structure": {"cell": {"a": 4.455, "c": 6.349}, "sites": [["Zr", "2g", 0, 0.5, 0.2542], ["Mn", "1a", 0, 0, 0], ["Ir", "1b", 0.5, 0.5, 0], ["Ir", "1d", 0, 0, 0.5], ["Cu", "1c", 0.5, 0.5, 0.5], ["Al", "2g", 0, 0.5, 0.7452]], "relaxed_in": "r²SCAN", "starting_structure": "a calculated one from the Open Quantum Materials Database"}, "values": {"magnetic_order": "antiferromagnetic", "kind_of_order_is_decided_in_this_method": true, "net_moment_μB_per_formula_unit": 0.0, "site_moments_μB": {"Mn": [3.72, -3.72], "Ir2": [0.04, -0.04]}, "with_spin_orbit": {"sizes_of_spin_moments_μB": {"Mn": 3.73}}, "without_it_on_the_same_k_points": {"sizes_of_spin_moments_μB": {"Mn": 3.72}}, "list_of_orders": [{"order": "the ground state's order (spins opposed in all of the Mn–Mn pairs at 4.46 Å and none at 6.36 Å)", "energy_meV_per_magnetic_atom": -36}, {"order": "spins opposed in all of the Mn–Mn pairs at 4.46 Å and all at 6.36 Å", "energy_meV_per_magnetic_atom": -10.4}, {"order": "parallel spins", "energy_meV_per_magnetic_atom": 0}, {"order": "spins opposed in none of the Mn–Mn pairs at 4.46 Å and all at 6.36 Å", "energy_meV_per_magnetic_atom": 50}]}, "ground_state": {"method": "r²SCAN", "program": "dft", "energy_above_hull_meV_per_atom": 76}, "notes_on_the_results": {"notes": ["By their coarse meshes of k-points, the list's energies can be several meV off.", "Spins are opposed in all of the Mn–Mn pairs at 4.46 Å and in none at 6.30 Å. The spins form alternating (110) layers, 3.2 Å apart.", "This is the lowest state found from six collinear starts. The list's distances and energies, per Mn, are from rougher runs with fewer k-points, on the structure relaxed from parallel spins. With the two compared states relaxed and with the full k-points, this state lies 36 meV per Mn below parallel spins. The list leaves out further states, from +70 up."]}}